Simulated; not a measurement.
{"formula": "La7Ge3", "space_group": "P6_3mc", "property": "electric field gradients and quadrupole couplings", "method": {"name": "r²SCAN", "program": "dft", "known_error": "In our tests on 74 crystals, none a known magnet or with a U, 83 quadrupole couplings lay typically 10% from the measured ones, but small ones can be far off, and in four salts with nearly degenerate d orbitals Fe's Mössbauer splittings were mostly 1.6 to 3 times too large."}, "notes": ["The gradients are for atoms at rest. Vzz is the tensor's principal value of largest size. A coupling is the size of eQVzz/h, for the isotope's tabulated quadrupole moment Q (Stone, IAEA, INDC(NDS)-0833, 2021). A site's number counts its element's sites in the structure's order.", "The gradients are those of the magnetic state, whose order, uneven filling of the orbitals or slight distortion can give a site a gradient or an asymmetry that the structure's symmetry forbids. Where it makes a site's atoms differ, the largest is given. An NQR line leaves out the hyperfine field of that order, which would split it.", "The remaining notes are on the crystal's structure and ground state.", "r²SCAN can give a metal moments that are too large, or that the real one lacks, and can choose the wrong order."], "caution": "Some of these results are doubtful; see the notes after them.", "values": {"sites": {"La1": {"Vzz_1e21_V_per_m2": -1.71, "asymmetry": 0.0, "Vzz_axis": "along c", "isotope": "139La", "quadrupole_coupling_size_MHz": 8.5, "highest_NQR_line_MHz": 1.82}, "La2": {"Vzz_1e21_V_per_m2": 12.9, "asymmetry": 0.64, "Vzz_axis": "at 84° to its shortest bond (to Ge)", "isotope": "139La", "quadrupole_coupling_size_MHz": 64.2, "highest_NQR_line_MHz": 13.1}, "La3": {"Vzz_1e21_V_per_m2": 14.4, "asymmetry": 0.19, "Vzz_axis": "at 74° to its shortest bond (to Ge)", "isotope": "139La", "quadrupole_coupling_size_MHz": 71.8, "highest_NQR_line_MHz": 15.3}, "Ge": {"Vzz_1e21_V_per_m2": -5.05, "asymmetry": 0.46, "isotope": "73Ge", "quadrupole_coupling_size_MHz": 23.9, "highest_NQR_line_MHz": 3.92}}}, "structure": {"cell": {"a": 10.668, "c": 6.53}, "sites": [["La", "2b", "1/3", "2/3", 0], ["La", "6c", 0.1238, 0.8762, 0.1896], ["La", "6c", 0.465, 0.535, 0.4461], ["Ge", "6c", 0.1909, 0.8091, 0.7357]], "relaxed_in": "r²SCAN", "starting_structure": "a calculated one from the Alexandria database"}, "ground_state": {"method": "r²SCAN", "program": "dft", "energy_above_hull_meV_per_atom": 0, "magnetic_order": "antiferromagnetic"}, "notes_on_the_results": {"notes": ["At Ge, a coarser mesh of k-points may change the gradient by up to a quarter, or by 0.04 × 10²¹ V/m² where it is small."]}, "run_times": {"this_property": ["r²SCAN single point with electric field gradients, 2 runs (20 atoms, spin-polarised): 4.2 min (200 k-points) and 6.6 min (360 k-points) on 16 vCPUs (AMD EPYC)."]}}